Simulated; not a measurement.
{"formula": "ZnO", "crystal": "ZnO", "space_group": "P6_3mc", "property": "how much a point defect lowers the lattice thermal conductivity", "of": {"defect": "Co on Zn's site", "site": "2b (0.3333, 0.6667, -0.0003)", "charge": 1, "unpaired_electrons": 4, "guest's_distance_from_that_site_in_r²SCAN_Å": 0.02, "masses_amu": {"Co": 58.9, "Zn": 65.4}, "1e20_per_cm3_as_percent_of_the_atoms": 0.12}, "series": ["Defects on Zn's site in ZnO, at a charge of +1, as scatterers of heat", "Co on Zn's site in ZnO, at each charge, as a scatterer of heat", "Co on Zn's site in different crystals, at a charge of +1, as a scatterer of heat"], "method": {"programs": "VASP 6.6.1 for the forces, phono3py 4.13 for three-phonon scattering and the Boltzmann equation, FourPhonon 1.3 for four-phonon scattering, and our own scripts for the sum over the three lowest branches, isotope scattering (by Tamura's formula), relaxations, force constants and T-matrix", "steps": ["The defect's spin and starting structure were taken from a separate search of ours in VASP, among several structures. By that search's energies in r²SCAN, set against HSE06's band edges, this is its stable charge for Fermi levels from 0 to 1.44 eV above the valence-band top, in a gap of 2.54 eV.", "It was relaxed in r²SCAN in supercells of 72 and 192 sites, and from r²SCAN's structure in HSE06 and in PBEsol in 72, each at that method's own lattice constants, in a uniform background charge, with its spin held. Since one k-point can distort a defect in the small supercell, r²SCAN relaxed it there with 3 symmetric ones, and the force that one alone then leaves was taken out of the other two methods' relaxations. Its distances and stretching constants are given for the large supercell in r²SCAN, and for the small one in the other two. ", "In each of those, force constants were calculated for the guest and its first neighbours, and for any far-moved or spin-bearing atoms and their neighbours, by moves of ±0.02 Å, with symmetry used for equivalent atoms. In r²SCAN's small supercell that was done for the nearest 18 atoms, out to about the second neighbours, and every method takes the outer ones' part from there. HSE06 and PBEsol take the change from the small supercell to the large one from r²SCAN. Further out, to about 9 Å, the change in the force constants comes from the defect's strain and the pure crystal's third-order constants.", "Each phonon's rate of scattering is the T-matrix's, which holds to all orders for one defect in an endless crystal (after Mingo and others, 2010). It's averaged over the defect's orientations, multiplied by the concentration, and added to the phonon's other rates. A rate that is given for a frequency is a weighted mean over the phonons within about 12% of it, each scaled to it as the fourth power (or within about 20% and as the square, for the pure crystal's). So near a sharp resonance it can be far from the rate at that very frequency. Mass and bonds interfere, so their separate parts don't add up to the whole. A resonance here is a frequency at which one scattering channel's phase shift rises through an odd multiple of π/2, where that channel scatters as strongly as it can. It may be sharp or very broad, and is counted only if the shift goes on by at least 0.1π before it falls back. The shifts are found with the crystal's spectrum smoothed over about 0.2% of its highest frequency, so a resonance that needs a sharper feature of that spectrum, such as a flat band's edge, isn't counted. In 200 tests on coarser grids of frequencies and wavevectors, 96% gave the same result within 3%. In the others the lowest resonance moved by up to 60%, or was found on only one grid.", "The pure crystal was relaxed in each method, at 0 K and with no thermal expansion. HSE06's was relaxed in r²SCAN with the hybrid's change in the forces and stress added, as found in a supercell of 72 atoms.", "Its harmonic force constants come from moving each atom by ±0.02 Å, in r²SCAN in a supercell of 192 atoms. HSE06's and PBEsol's are those, plus the method's own difference from r²SCAN in 72 atoms. Each supercell has one k-point, away from Γ, and a cutoff of 420 eV. The dipoles' long-range part has VASP's Born charges in PBEsol, and the electronic permittivity in r²SCAN from our DFT code. It's multiplied by 1.09 in HSE06 and 0.88 in PBEsol, as fitted to their distant force constants.", "Its third- and fourth-order constants were fitted to the forces in small, randomly shaken supercells, in r²SCAN and in PBEsol. HSE06 has no fit of its own. It takes r²SCAN's, with the third order multiplied by 0.94, the ratio of the two methods' cubic forces in one shaken supercell.", "The conductivity is the lattice's alone, with three-phonon, four-phonon and natural isotope scattering, and is a mean over directions unless one is named. Relaxation times were summed over a mesh of 10,625 wavevectors, except in the three lowest branches, which our own script summed over 6,000 distinct ones that crowd towards Γ. There the three- and four-phonon rates are interpolated, with the three-phonon ones near Γ calculated on meshes two and four times as fine. For longer waves than were calculated, both are taken to fall as the square of the frequency. What the full solution of the Boltzmann equation adds to the relaxation times' result was taken from a mesh of 2,025 wavevectors, and the tunnelling between branches was added."], "known_error": "This method missed our pass mark against measurements at 300 K. For 11 impurities that give few free carriers, r²SCAN's added thermal resistivity is typically off by a factor of 1.6, either way, where the mark was 1.5. The worst three are off by 2.5 to 3, and the conductivity itself typically by 22%. Of 21 pairs of their samples that differ clearly, 15 are in the right order. A twelfth impurity gave no result. No oxide is in that check. It's much worse for dopants that give free carriers. For five in Si, 3C-SiC and GaN, the measured added resistivity is typically four times r²SCAN's, and can be far more, probably because the carriers' own scattering is left out. So these values aren't those of a crystal with that many free carriers. The change in the force constants is cut off beyond the nearest atoms, in every method alike. Against r²SCAN's own forces for a frozen sound wave, on ten dopants, that put the bonds' part of the scattering off by about 10% in the middle of the acoustic band, and by a typical factor of 1.5 (2.7 at worst) at the lowest frequencies tested, either way. Against published calculations of 12 defects, r²SCAN's added resistivity is within 40% for nine. For three shallow dopants it's about two to four times smaller than theirs, which we haven't explained."}, "results": {"r²SCAN": {"mean_conductivity_at_300_K_without_free_carriers_W_per_m_K": {"pure": 45.6, "1e17 per cm³": 45.6, "1e18 per cm³": 45.5, "1e19 per cm³": 45.1, "1e20 per cm³": 41.2, "1e21 per cm³": 25.8}, "defects_per_cm3_that_lower_it_by": {"a tenth": 1.1e+20, "half": "over 1e21"}, "with_1e20_defects_per_cm3": {"fall_at_300_K_percent": 9.6, "added_thermal_resistivity_at_300_K_m_K_per_kW": 2.3, "conductivity_at_300_K_with_part_of_the_scattering_W_per_m_K": {"the change of mass alone": 45.4, "the change of the bonds alone": 41.1}, "other_conductivities_W_per_m_K": {"across c, at 300 K": {"pure": 44.1, "with_defects": 40.0}, "along c, at 300 K": {"pure": 48.6, "with_defects": 43.8}, "at 200 K": {"pure": 77.9, "with_defects": 66.8}, "at 400 K": {"pure": 31.5, "with_defects": 29.3}, "at 600 K": {"pure": 18.9, "with_defects": 18.0}, "with boundaries that limit free paths to 20 nm, at 300 K": {"pure": 11.0, "with_defects": 10.3}, "with boundaries that limit free paths to 100 nm, at 300 K": {"pure": 22.2, "with_defects": 20.2}, "with boundaries that limit free paths to 1000 nm, at 300 K": {"pure": 36.3, "with_defects": 32.6}}, "below_which_half_of_the_heat_is_carried_by_relaxation_times_at_300_K": {"frequency_THz": {"pure": 2.4}, "free_path_nm": {"pure": 98}}, "mean_scattering_rates_of_phonons_at_300_K_per_ns": {"1.5 THz": {"by_the_defects": 0.42, "by_their_mass_alone": 0.0095, "by_their_bonds_alone": 0.42, "in_the_pure_crystal": 14}, "2 THz": {"by_the_defects": 1.3, "by_their_mass_alone": 0.034, "by_their_bonds_alone": 1.3, "in_the_pure_crystal": 22}, "3 THz": {"by_the_defects": 18, "by_their_mass_alone": 0.48, "by_their_bonds_alone": 20, "in_the_pure_crystal": 72}, "4 THz": {"by_the_defects": 21, "by_their_mass_alone": 0.83, "by_their_bonds_alone": 21, "in_the_pure_crystal": 120}}}, "lowest_resonance": "none up to 5.8 THz, below which over 90% of the pure crystal's heat is carried", "the_guest's_neighbours": [{"to": "3 O", "distance_Å": 1.88, "stretching_constant_eV_per_Å2": 8.7}, {"to": "1 O", "distance_Å": 1.9, "stretching_constant_eV_per_Å2": 8.6}], "Zn's_neighbours_in_the_pure_crystal": [{"to": "3 O", "distance_Å": 1.97, "stretching_constant_eV_per_Å2": 6.0}, {"to": "1 O", "distance_Å": 1.98, "stretching_constant_eV_per_Å2": 5.6}], "principal_stiffnesses_against_moving_that_atom_alone_eV_per_Å2": {"Co": [13.0, 13.1, 22.1], "Zn in the pure crystal": [10.8, 11.5, 11.5]}}, "HSE06": {"mean_conductivity_at_300_K_without_free_carriers_W_per_m_K": {"pure": 51.5, "1e17 per cm³": 51.5, "1e18 per cm³": 51.5, "1e19 per cm³": 51.0, "1e20 per cm³": 46.6, "1e21 per cm³": 29.2}, "defects_per_cm3_that_lower_it_by": {"a tenth": 1e+20, "half": "over 1e21"}, "with_1e20_defects_per_cm3": {"fall_at_300_K_percent": 9.6, "added_thermal_resistivity_at_300_K_m_K_per_kW": 2.1, "conductivity_at_300_K_with_part_of_the_scattering_W_per_m_K": {"the change of mass alone": 51.4, "the change of the bonds alone": 46.4}, "other_conductivities_W_per_m_K": {"across c, at 300 K": {"pure": 50.4, "with_defects": 45.6}, "along c, at 300 K": {"pure": 53.7, "with_defects": 48.5}, "at 200 K": {"pure": 88.8, "with_defects": 76.1}, "at 400 K": {"pure": 35.4, "with_defects": 32.9}, "at 600 K": {"pure": 21.1, "with_defects": 20.1}, "with boundaries that limit free paths to 20 nm, at 300 K": {"pure": 11.0, "with_defects": 10.3}, "with boundaries that limit free paths to 100 nm, at 300 K": {"pure": 22.6, "with_defects": 20.5}, "with boundaries that limit free paths to 1000 nm, at 300 K": {"pure": 39.1, "with_defects": 35.0}}, "below_which_half_of_the_heat_is_carried_by_relaxation_times_at_300_K": {"frequency_THz": {"pure": 2.3}, "free_path_nm": {"pure": 140}}, "mean_scattering_rates_of_phonons_at_300_K_per_ns": {"1.5 THz": {"by_the_defects": 0.4, "by_their_mass_alone": 0.0083, "by_their_bonds_alone": 0.41, "in_the_pure_crystal": 11}, "2 THz": {"by_the_defects": 1.2, "by_their_mass_alone": 0.029, "by_their_bonds_alone": 1.3, "in_the_pure_crystal": 18}, "3 THz": {"by_the_defects": 17, "by_their_mass_alone": 0.38, "by_their_bonds_alone": 20, "in_the_pure_crystal": 66}, "4 THz": {"by_the_defects": 20, "by_their_mass_alone": 0.82, "by_their_bonds_alone": 21, "in_the_pure_crystal": 130}}}, "lowest_resonance": "none up to 5.7 THz, below which over 90% of the pure crystal's heat is carried", "the_guest's_neighbours": [{"to": "3 O", "distance_Å": 1.88, "stretching_constant_eV_per_Å2": 8.5}, {"to": "1 O", "distance_Å": 1.89, "stretching_constant_eV_per_Å2": 8.2}], "Zn's_neighbours_in_the_pure_crystal": [{"to": "3 O", "distance_Å": 1.98, "stretching_constant_eV_per_Å2": 5.6}, {"to": "1 O", "distance_Å": 1.99, "stretching_constant_eV_per_Å2": 5.2}], "principal_stiffnesses_against_moving_that_atom_alone_eV_per_Å2": {"Co": [13.6, 13.6, 23.1], "Zn in the pure crystal": [10.6, 11.4, 11.4]}}, "PBEsol": {"no_result": "Relaxed in PBEsol, in the small supercell, its highest filled level lies only 0.01 eV below the lowest empty one of that spin. Its vibrations would then mix those levels, which force constants don't describe."}}, "agreement": "At 300 K, 1e20 of these defects per cm³ lower the mean conductivity by 9.6% in r²SCAN and 9.6% in HSE06. So the methods agree closely on the added resistivity, whose largest value is 1.12 times the smallest. Beside that of the Zn that it replaces, the guest's mean stiffness is 42% higher in r²SCAN and 50% higher in HSE06. In r²SCAN and HSE06 the change of the bonds alone scatters more than that of mass. None of them has a resonance in the range that was searched.", "structure": {"host": {"cell_in_Å": {"r²SCAN": {"a": 3.241, "c": 5.22}, "HSE06": {"a": 3.255, "c": 5.244}, "PBEsol": {"a": 3.236, "c": 5.225}}, "sites_in_r²SCAN": [["Zn", "2b", 0.3333, 0.6667, -0.0003], ["O", "2b", 0.3333, 0.6667, 0.3793]], "starting_structure": "a measured one from the Crystallography Open Database"}, "the_guest's_place_in_r²SCAN_as_fractions_of_the_cell": [0.329, 0.665, 0.997], "nearby_atoms_in_r²SCAN_in_Å_from_the_guest_with_x_along_a_and_y_in_the_plane_of_a_and_b": [["Co", 0.0, 0.0, 0.0], ["O", -1.55, -0.89, -0.56], ["O", 1.57, -0.86, -0.6], ["O", 0.04, 1.79, -0.6], ["O", -0.01, -0.01, 1.9], ["O", 0.01, 0.0, -3.2], ["Zn", -1.62, -0.93, -2.61], ["Zn", 1.63, -0.94, 2.63], ["Zn", 1.63, -0.93, -2.62], ["Zn", 0.0, 1.88, 2.63], ["Zn", 0.01, 1.88, -2.62], ["Zn", -1.61, 2.82, 0.01], ["Zn", 1.63, -2.81, 0.01], ["Zn", -1.64, -0.95, 2.64], ["Zn", -3.26, 0.02, 0.02], ["Zn", -1.61, -2.83, 0.02], ["Zn", 3.27, 0.03, 0.02], ["Zn", 1.66, 2.82, 0.02]]}, "notes": {"on all the methods": ["These values are for this defect alone, spread at random, with no clusters or precipitates. The higher concentrations may be far more than the crystal can dissolve.", "A charged defect comes with free carriers or with other defects that balance its charge, and their own scattering is left out, as is any heat that carriers conduct. For a shallow dopant, the free carriers can scatter more than the dopant does.", "The charge's pull on the ions is included only within the supercell. In 16 tests in r²SCAN, carrying it on to 11 Å by Coulomb's law typically raised the added resistivity by about 10% (from −4 to +21%), so it's probably a little low here, unless other charges screen that pull. The rates at the lowest frequencies typically rose by half, and at most nearly threefold, while some others fell. In 56 more tests it moved the lowest resonance by over 10% in about a tenth, and at most by a factor of two.", "Scattering by the defect's spin, or by its hopping between equivalent distortions, is left out.", "Spin–orbit coupling is left out.", "In r²SCAN, the added resistivity at 1e20 per cm³ changes by 3.4% without the finest mesh of wavevectors, by relaxation times, and by 15% if the second neighbours' own force constants come from the strain alone. So the change in the bonds reaches far, and some of it probably lies beyond the atoms that were moved.", "The pure crystal's own force constants and scattering rates were calculated once beforehand, in 715 core-hours, which the runs below leave out.", "VASP prints its BRMIX warning once in a charged cell's first, rough run, since that starts from neutral atoms' density. That one is harmless."]}, "run_times": ["r²SCAN relaxation in VASP, 3 runs (72 to 192 atoms): 1,870 to 5,540 s each on 32 vCPUs (AMD EPYC, Intel Xeon).", "r²SCAN relaxation in VASP (72 atoms): 503 s on 16 vCPUs (AMD EPYC).", "r²SCAN force constants in VASP, 12 runs (72 atoms): 1,426 to 2,543 s each on 16 vCPUs (AMD EPYC, Intel Xeon).", "the change in the force constants, and the supercell's stability, 6 runs: 1 to 3 s each on 4 vCPUs (AMD EPYC, Intel Xeon).", "r²SCAN force constants in VASP, 4 runs (192 atoms): 9,519 to 13,013 s each on 32 vCPUs (AMD EPYC, Intel Xeon).", "the T-matrix, and the Boltzmann equation in phono3py, 2 runs: 208 to 214 s each on 16 vCPUs (AMD EPYC, Intel Xeon).", "the scattering's phase shifts, for any resonances, 2 runs: 67 to 79 s each on 16 vCPUs (AMD EPYC).", "HSE06 relaxation in VASP (72 atoms): 3,999 s on 32 vCPUs (AMD EPYC).", "HSE06 single point, with the orbitals' phases, in VASP (72 atoms): 1,342 s on 32 vCPUs (AMD EPYC).", "HSE06 force constants in VASP, 4 runs (72 atoms): 9,473 to 23,892 s each on 32 vCPUs (Intel Xeon).", "PBEsol relaxation in VASP (72 atoms): 1,027 s on 16 vCPUs (Intel Xeon)."]}